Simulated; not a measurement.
{"formula": "La2O2Te", "space_group": "I4/mmm", "property": "relaxed structure and ground state", "method": {"name": "optB86b-vdW", "program": "VASP 6.6.1", "in_general": "The crystal is relaxed with density functional theory in VASP, a plane-wave PAW code, using optB86b-vdW, a nonlocal van der Waals functional, with spin. DFT starts from a learned potential's guess (PET-MAD or PET-OMat) where that lies near the starting structure, and from the starting structure too where the guess goes far. A few collinear magnetic orders are tried wherever a moment survives, and the relaxation keeps the starting symmetry unless such an order lowers it. All this is at 0 K, for perfectly ordered crystals, without zero-point energy, spin–orbit coupling or a Hubbard U. VASP gives the energies, forces and stresses, and our own optimiser moves the atoms and the cell, with the stress corrected for the finite cutoff.", "caveats": ["Spin–orbit coupling, which is left out, may narrow this gap. In our tests on 257 tellurides, pooled over methods from PBE and r²SCAN to hybrids and G₀W₀, it took 0.2 eV off the gap in the median, and up to 0.6."]}, "structure": {"cell": {"a": 4.113, "c": 12.996}, "sites": [["La", "4e", 0, 0, 0.342], ["O", "4d", 0, 0.5, 0.25], ["Te", "2a", 0, 0, 0]], "relaxed_in": "optB86b-vdW", "starting_structure": "a measured one from the Crystallography Open Database", "before_relaxation": {"space_group": "I4/mmm", "cell": {"a": 4.123, "c": 13.096}, "sites": [["La", "4e", 0, 0, 0.3417], ["O", "4d", 0, 0.5, 0.25], ["Te", "2a", 0, 0, 0]]}}, "values": {"volume_Å3_per_atom": 21.98, "density_g_per_cm3": 6.61, "formation_energy_eV_per_atom": -3.152, "band_gap_eV": 2.07, "least_direct_gap_eV": 2.17, "magnetic_order": "none"}, "measured": ["Measured at an unlisted temperature: a = 4.123 Å and c = 13.096 Å (Weber and Schleid, Zeitschrift für anorganische und allgemeine Chemie 625, 1833, 1999; COD 1522145). The relaxed volume is 1.2% smaller. In the measured cell, the relaxed fractional coordinates put every atom within 0.01 Å of its measured place."], "notes_on_the_results": {"notes": ["Relaxed La₂O₂Te: space group I4/mmm, 5 atoms in the primitive cell, 21.98 Å³ per atom, 6.61 g/cm³", "Neighbours: La has 4 O at 2.38 Å and 4 Te at 3.56 Å [LaO₄Te₄ square antiprism]. O has 4 La at 2.38 Å. Te has 8 La at 3.56 Å. The shortest La–La distance is 3.77 Å.", "Formation energy: −3.152 eV per atom, from double hcp La (space group P6_3/mmc), O₂ molecules and trigonal Te (space group P3_121).", "Magnetism: no moments survive from a start with parallel spins.", "Band gap (optB86b-vdW): 2.07 eV, indirect, from a point near k = (0.26, 0, 0) to the zone-boundary point k = (0, 0, 1). The least direct gap is 2.17 eV, at Γ. Spin–orbit coupling, which is left out, may narrow this gap. In our tests on 257 tellurides, pooled over methods from PBE and r²SCAN to hybrids and G₀W₀, it took 0.2 eV off the gap in the median, and up to 0.6. Here k is in the reciprocal axes of the conventional cell."]}, "run_times": {"this_calculation": ["VASP, optB86b-vdW single point, 2 runs (5 atoms): 33 s (75 k-points, spin-polarised, light settings) and 39 s (200 k-points) on 16 vCPUs (Intel Xeon).", "The learned potential PET-OMat, finite-difference Hessian to precondition DFT's relaxation (5 atoms): 13 s on 4 vCPUs (Intel Xeon).", "VASP, optB86b-vdW relaxation (5 atoms, 75 k-points, 3 steps): 64 s on 16 vCPUs (Intel Xeon).", "VASP, optB86b-vdW single point with band energies (5 atoms, 100 k-points, bands at 80 k-points): 77 s on 16 vCPUs (AMD EPYC).", "Together these used 58 vCPU-minutes."]}}